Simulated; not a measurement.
{"formula": "Cr4Ga2CN", "space_group": "P-3m1", "property": "plasma frequency and Fermi velocity", "method": {"name": "r²SCAN", "program": "The DFT code and BoltzTraP2 26.3.1", "known_error": "In our tests on 28 metals, its plasma frequencies missed the measured ones by 13% in the median and were mostly too high, most of all in the magnets Fe and FeSn, at 1.7 and 2.6 times the measured."}, "notes": ["BoltzTraP2 interpolated the bands from 759 irreducible k-points. The sums over the Fermi surface are at 300 K, without spin–orbit coupling, averaged over magnetic domains. The plasma frequency is Drude's, unscreened. All electrons are taken to have one mean free path λ, which isn't calculated. Correlations that make electrons heavier are left out.", "These are the figures of the magnetic order that is given, and can change much with that order.", "The remaining notes are on the crystal's structure and ground state.", "r²SCAN can give a metal moments that are too large, or that the real one lacks, and can choose the wrong order."], "caution": "The crystal's structure or ground state is in some doubt; see the notes after the results.", "values": {"plasma_frequency_eV": 1.85, "rms_fermi_velocity_1e5_m_per_s": 1.73, "resistivity_times_mean_free_path_1e-16_ohm_m2": 28.3, "lowest_plasma_frequency_eV": 1.41, "highest_plasma_frequency_eV": 2.04, "resistivity_times_mean_free_path_along_best_axis_1e-16_ohm_m2": 23.6, "resistivity_times_mean_free_path_along_worst_axis_1e-16_ohm_m2": 47.0}, "structure": {"cell": {"a": 2.888, "c": 12.897}, "sites": [["Cr", "2d", "1/3", "2/3", 0.0879], ["Cr", "2d", "1/3", "2/3", 0.4101], ["Ga", "2d", "1/3", "2/3", 0.7523], ["C", "1a", 0, 0, 0], ["N", "1b", 0, 0, 0.5]], "relaxed_in": "r²SCAN", "starting_structure": "a calculated one, made by putting other elements into a structure from the Materials Project or the Crystallography Open Database and relaxing it with the learned potential PET-OMat"}, "ground_state": {"method": "r²SCAN", "program": "dft", "energy_above_hull_meV_per_atom": 23, "magnetic_order": "antiferromagnetic"}, "notes_on_the_results": {"notes": ["The plasma frequency is 2.04 eV in the ab plane and 1.41 along c, with a root mean square of 1.85. On their own k-mesh, these sums have 0.51 states per eV and atom at the Fermi level.", "The resistivity times λ is 23.6 × 10⁻¹⁶ Ω m² in the ab plane and 47.0 along c, with a harmonic mean of 28.3.", "The remaining notes are on the crystal's structure and ground state.", "In its magnetic order, a distortion strains the crystal by up to 2.1% and shifts atoms by up to 0.05 Å, which is averaged out in the structure that is given."]}, "run_times": {"this_property": ["r²SCAN single point with band energies, 6 runs (16 atoms, 648 k-points, spin-polarised): from 45 s (bands at 112 k-points) to 71 s (bands at 320 k-points) on 16 vCPUs (AMD EPYC), summing to 6.0 min.", "BoltzTraP2, band interpolation and Boltzmann transport, 3 runs (16 atoms, 14 bands): from 5 s (308 irreducible k-points) to 13 s (759 irreducible k-points) on 4 vCPUs (Intel Xeon), summing to 26 s.", "Together these used 97 vCPU-minutes."]}}